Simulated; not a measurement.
{"formula": "SnNb(PO4)2", "space_group": "C2/m", "property": "electric field gradients and quadrupole couplings", "method": {"name": "r²SCAN", "program": "dft", "known_error": "In our tests on 74 crystals, none a known magnet or with a U, 83 quadrupole couplings lay typically 10% from the measured ones, but small ones can be far off, and in four salts with nearly degenerate d orbitals Fe's Mössbauer splittings were mostly 1.6 to 3 times too large."}, "notes": ["The gradients are for atoms at rest. Vzz is the tensor's principal value of largest size. A coupling is the size of eQVzz/h, for the isotope's tabulated quadrupole moment Q (Stone, IAEA, INDC(NDS)-0833, 2021). A site's number counts its element's sites in the structure's order.", "Spin–orbit coupling is left out, which can move the gradients at and beside Sn. In our tests it moved some heavy elements' by next to nothing, and Bi's in Bi₂Se₃ by over half.", "The gradients are those of the magnetic state, whose order, uneven filling of the orbitals or slight distortion can give a site a gradient or an asymmetry that the structure's symmetry forbids. Where it makes a site's atoms differ, the largest is given. An NQR line leaves out the hyperfine field of that order, which would split it.", "The remaining notes are on the crystal's structure and ground state.", "r²SCAN can choose the wrong magnetic order, or give one to a crystal that really has none."], "caution": "Some of these results are doubtful; see the notes after them.", "values": {"sites": {"Sn": {"Vzz_1e21_V_per_m2": -7.39, "asymmetry": 0.97}, "Nb": {"Vzz_1e21_V_per_m2": -8.93, "asymmetry": 0.58, "Vzz_axis": "at 52° to its shortest bond (to O)", "isotope": "93Nb", "quadrupole_coupling_size_MHz": 69.1, "highest_NQR_line_MHz": 11.2}, "P": {"Vzz_1e21_V_per_m2": -3.29, "asymmetry": 0.54}, "O1": {"Vzz_1e21_V_per_m2": 8.81, "asymmetry": 0.04, "isotope": "17O", "quadrupole_coupling_size_MHz": 5.45, "highest_NQR_line_MHz": 1.64}, "O2": {"Vzz_1e21_V_per_m2": 8.02, "asymmetry": 0.4, "isotope": "17O", "quadrupole_coupling_size_MHz": 4.96, "highest_NQR_line_MHz": 1.45}, "O3": {"Vzz_1e21_V_per_m2": 8.84, "asymmetry": 0.32, "isotope": "17O", "quadrupole_coupling_size_MHz": 5.47, "highest_NQR_line_MHz": 1.61}}}, "structure": {"cell": {"a": 8.227, "b": 5.318, "c": 7.511, "beta": 92.32}, "sites": [["Sn", "2a", 0, 0, 0], ["Nb", "2c", 0, 0, 0.5], ["P", "4i", 0.3596, 0, 0.7271], ["O", "4i", 0.2317, 0, 0.5692], ["O", "4i", 0.2869, 0, 0.9075], ["O", "8j", 0.0358, 0.2601, 0.2956]], "relaxed_in": "r²SCAN", "starting_structure": "a calculated one from the Alexandria database"}, "ground_state": {"method": "r²SCAN", "program": "dft", "energy_above_hull_meV_per_atom": 83, "magnetic_order": "antiferromagnetic"}, "notes_on_the_results": {"notes": ["By Löwdin's projections, Nb's d orbitals hold 3.09 electrons, and dxy + dx²−y² − (dxz + dyz)/2 − dz² is −0.19, with z along the axis of Vzz. These counts move charge from anions to cations, so they compare only between sites with like neighbours, and to about 0.03 electron. A positive imbalance makes Vzz more positive, but uneven p orbitals, which aren't counted, often outweigh it.", "Where the asymmetry is near 1, Vzz's sign and axis say little.", "The remaining notes are on the crystal's structure and ground state.", "Without a U, the gap in r²SCAN of a compound with moments on an open d shell can be several times too narrow."]}, "run_times": {"this_property": ["r²SCAN single point with electric field gradients (24 atoms, 128 k-points, spin-polarised): 36 s on 16 vCPUs (AMD EPYC).", "r²SCAN single point (24 atoms, 128 k-points, spin-polarised): 58 s on 16 vCPUs (AMD EPYC).", "Together these used 25 vCPU-minutes."]}}